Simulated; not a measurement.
{"formula": "Gd2OSe2", "space_group": "Pnma", "property": "surface energy and band edges", "of": {"face": "(0 0 1)", "termination": "Se, with Gd at 1.75 Å, Gd at 2.05 Å, O at 2.55 Å, Se at 3.09 Å and Se at 3.54 Å beneath it as cut"}, "method": {"name": "r²SCAN on a slab, with HSE06 for the band edges that are marked so", "program": "dft", "known_error": "Magnets with a gap are untested, and on ten faces of other crystals ionisation energies were on average 0.8 eV too low in r²SCAN and 0.4 eV off in HSE06, and up to 1.7 and 1.1 too low."}, "notes": ["The slab was started in the crystal's magnetic order, and no other was tried at the face.", "The band edges are the crystal's own, and leave out the face's states in the gap.", "The moments are sizes, for each element's outermost atoms, however deep those lie. Each is within a sphere whose radius is about 0.4 of its atom's shortest bond, so a change in that bond at the face changes the value by that alone.", "The cut isn't flat, but goes round some atoms.", "The cut breaks 15.6 Gd–Se (2.96 to 3.13 Å) bonds per nm², for the two new faces together.", "The slab's atoms weren't shaken in DFT, so any distortion that orders the orbitals at the face may have been missed. In our tests with a U on six faces whose ions have a choice of orbitals, shaking lowered two surface energies, by 12 and 23%.", "The slab is bare and stoichiometric. A learned potential (PET-OMat, with Tb for Gd) chose its cut and starting positions, from which r²SCAN relaxed it, with its middle held. A reconstruction may have been missed.", "The remaining notes are on the crystal's structure and ground state.", "The gap in r²SCAN is typically 20 to 30% too narrow, by our tests.", "r²SCAN can choose the wrong magnetic order, or give one to a crystal that really has none."], "values": {"surface_energy_J_per_m2": 0.63, "ionisation_energy_eV": 6.13, "electron_affinity_eV": 4.15, "ionisation_energy_hse06_eV": 6.45, "electron_affinity_hse06_eV": 3.95, "gap_at_face_eV": 1.55, "filled_surface_states_above_valence_top_eV": 0.43, "tensile_surface_stress_averaged_over_directions_N_per_m": -0.2, "outer_atoms_move_out_from_slab_middle_A": {"Se": -0.1}, "moment_within_spheres_of_topmost_atoms_μB": {"Gd": 6.81}, "their_moment_within_spheres_in_the_crystal_μB": {"Gd": 6.85}}, "structure": {"cell": {"a": 16.209, "b": 3.962, "c": 7.074}, "sites": [["Gd", "4c", 0.0387, 0.25, 0.198], ["Gd", "4c", 0.1609, 0.25, 0.7593], ["O", "4c", 0.0304, 0.25, 0.8726], ["Se", "4c", 0.3196, 0.25, 0.5513], ["Se", "4c", 0.4012, 0.25, 0.0116]], "relaxed_in": "r²SCAN", "starting_structure": "a measured one from the Crystallography Open Database", "slab": {"atoms": 60, "thickness_A": 21.2, "surface_cell": {"a": 3.96, "b": 16.21, "gamma": 90.0}}}, "ground_state": {"method": "r²SCAN", "program": "dft", "energy_above_hull_meV_per_atom": 0, "magnetic_order": "antiferromagnetic"}, "notes_on_the_results": {"notes": ["The remaining notes are on the crystal's structure and ground state.", "An estimate puts this formula's other structure higher. It rests on a stored DFT result in the DFT code's r²SCAN+rVV10, shifted by a fit to the scale of the DFT code's r²SCAN. Only the shift depends on a structure that a learned potential relaxed."]}, "run_times": {"this_property": ["The learned potential PET-OMat, first guess at the structure, which DFT may not use (20 atoms): 11 s on 4 vCPUs (Intel Xeon).", "The learned potential PET-OMat, screening and relaxations of candidate slabs, 4 runs: from 71 s (at most 96 atoms, 1 face) to 3.8 min (at most 96 atoms, 13 faces) on 16 vCPUs, summing to 8.1 min.", "r²SCAN relaxation in a fixed cell, 6 runs (spin-polarised, cell with vacuum): from 40 s (20 atoms, 15 k-points, 5 steps) to 3.2 min (60 atoms, 5 k-points, 7 steps) on 16 vCPUs, summing to 9.6 min.", "r²SCAN single point, 11 runs (spin-polarised): from 16 s (20 atoms, 36 k-points) to 2.6 min (60 atoms, 12 k-points, cell with vacuum) on 16 vCPUs (AMD EPYC), summing to 11 min.", "r²SCAN single point (20 atoms, 8 k-points, spin-polarised, cell with vacuum): 32 s on 4 vCPUs (Intel Xeon).", "r²SCAN single point with band energies, 3 runs (spin-polarised, cell with vacuum): from 2.8 min (40 atoms, 18 k-points, bands at 26 k-points) to 7.2 min (60 atoms, 12 k-points, bands at 21 k-points) on 16 vCPUs (AMD EPYC), summing to 14 min.", "r²SCAN single point with band energies (20 atoms, 18 k-points, bands at 1 k-point, spin-polarised): 25 s on 4 vCPUs (AMD EPYC).", "HSE06 single point, 4 runs (spin-polarised): from 62 s (20 atoms, 18 k-points) to 4.8 min (40 atoms, 4 k-points, cell with vacuum) on 16 vCPUs (AMD EPYC), summing to 11 min.", "Together these used 14 vCPU-hours.", "These runs were for 3 cuts of its faces together."]}}